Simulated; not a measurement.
{"formula": "CoZn8", "space_group": "I4/mmm", "property": "plasma frequency and Fermi velocity", "method": {"name": "r²SCAN", "program": "The DFT code and BoltzTraP2 26.3.1", "known_error": "In our tests on 28 metals, its plasma frequencies missed the measured ones by 13% in the median and were mostly too high, most of all in the magnets Fe and FeSn, at 1.7 and 2.6 times the measured."}, "notes": ["BoltzTraP2 interpolated the bands from 2742 irreducible k-points. The sums over the Fermi surface are at 300 K, without spin–orbit coupling, averaged over magnetic domains. The plasma frequency is Drude's, unscreened. All electrons are taken to have one mean free path λ, which isn't calculated. Correlations that make electrons heavier are left out.", "These are the figures of the magnetic order that is given, and can change much with that order.", "The remaining notes are on the crystal's structure and ground state.", "r²SCAN puts the magnetic metals Cr, Fe and Co too low in energy beside many of their compounds, so one that has been made can seem unstable, most of all where that element is among its competing phases.", "r²SCAN can give a metal moments that are too large, or that the real one lacks, and can choose the wrong order."], "structure": {"cell": {"a": 8.25, "c": 3.548}, "sites": [["Co", "2a", 0, 0, 0], ["Zn", "8h", 0.3381, 0.3381, 0], ["Zn", "8i", 0.331, 0, 0]], "relaxed_in": "r²SCAN", "starting_structure": "a calculated one from the Alexandria database"}, "values": {"plasma_frequency_eV": 5.35, "rms_fermi_velocity_1e5_m_per_s": 7.88, "resistivity_times_mean_free_path_1e-16_ohm_m2": 15.0, "lowest_plasma_frequency_eV": 4.77, "highest_plasma_frequency_eV": 6.37, "resistivity_times_mean_free_path_along_best_axis_1e-16_ohm_m2": 11.4, "resistivity_times_mean_free_path_along_worst_axis_1e-16_ohm_m2": 17.8}, "ground_state": {"method": "r²SCAN", "program": "dft", "energy_above_hull_meV_per_atom": 79, "magnetic_order": "antiferromagnetic"}, "notes_on_the_results": {"notes": ["The plasma frequency is 4.77 eV in the ab plane and 6.37 along c, with a root mean square of 5.35. On their own k-mesh, these sums have 0.24 states per eV and atom at the Fermi level.", "The resistivity times λ is 17.8 × 10⁻¹⁶ Ω m² in the ab plane and 11.4 along c, with a harmonic mean of 15.0."]}, "run_times": {"this_property": ["r²SCAN single point with band energies, 13 runs (18 atoms, 450 k-points, spin-polarised): from 47 s (bands at 560 k-points) to 3.9 min (bands at 320 k-points) on 16 vCPUs, summing to 26 min.", "BoltzTraP2, band interpolation and Boltzmann transport, 5 runs (18 atoms, 16 bands): from 14 s (68 irreducible k-points) to 47 s (2,742 irreducible k-points) on 4 vCPUs (AMD EPYC), summing to 1.9 min.", "Together these used 7.2 vCPU-hours."]}}